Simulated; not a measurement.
{"molecule": "NbH3", "what": "The cross section and rate for the ionisation of niobium trihydride by electrons, with its polarisability, in the gas", "formula": "H3Nb", "about": "Each species is calculated as one molecule in vacuum, in its lowest form found. Molecules are chosen to fill series, and some have never been made.", "series": ["The ions of MH3, in the gas", "The ions of NbX3, in the gas", "The ions of NbHₙ, in the gas"], "method": {"structure": "The lowest form found of the neutral, a triplet, from starts that the learned potential OrbMol-v2 proposed. It was relaxed in ωB97X-D3(BJ), in PySCF.", "cross_section": "The binary-encounter-Bethe (BEB) model of Kim and Rudd (Phys. Rev. A 50, 3954), a formula with no fitted constant, on the binding and kinetic energies of Hartree–Fock orbitals from PySCF 2.15.1. Those are in def2-TZVP. The level with the largest share (100%) of the orbital that ωB97X-D3(BJ)'s ion lacks is moved to ωB97M-V's vertical ionisation energy, as is any that lies above that, and the others keep Hartree–Fock's energies, which are often too deep. The rates depend strongly on those levels, so they're rougher than the peak. It's the total over all the ions that a collision gives, but leaves out excitation followed by autoionisation. Orbitals of like energies are listed together. Atoms beyond Ne have that basis uncontracted, and SBKJC core potentials, after Huo and Kim (Chem. Phys. Lett. 319, 576). Ionisation from those cores is left out.", "on_G₀W₀'s_levels": "The same sum, on ωB97X-D3(BJ)'s orbitals in that basis, with their binding energies from PySCF's G₀W₀ (density-fitted, by analytic continuation), and with no level moved. Each estimates a band of the photoelectron spectrum, without spin–orbit coupling, though beyond about 20 eV a real band often breaks up into satellites. Levels that DFT puts deeper than 40 eV only keep DFT's energies, and are marked so. A level's make-up is Löwdin's, in the free atoms' orbitals. Each spin has levels of its own, which only roughly stand for the ion's multiplets.", "dipole_and_polarisability": "ωB97M-V without its VV10 term, in PySCF, with all electrons in x2c-TZVPPall and diffuse functions. The polarisability is the electronic part alone, from the dipole in small static fields."}, "checks_against_measurements": ["On 1 measured peak cross section of a transition metal's compound, BEB on Hartree–Fock's levels is off by 0.30 Å² (2.0%), but that is too few to judge. BEB on G₀W₀'s levels is off by 9.7%.", "The rates, and the cross sections away from the peak, aren't checked.", "On 23 measured first photoelectron bands of transition metals' compounds (mostly closed shells), G₀W₀ is off by a mean of 0.25 eV (2.6%) and at most 0.7 eV, which passes the limit of 5% that was set beforehand. Their deeper levels aren't checked.", "On 16 measured polarisabilities (of hydrides, halides, three metallocenes and OsO4), ωB97M-V is off by a mean of 0.31 Å³ (3.6%), which passes the limit of 6% that was set beforehand, as do its trends. It had no case like this one, so this counts as unchecked."], "doubts": ["Some of these results are doubtful; see the notes after them."], "vertical_ionisation_energy_eV": {"ωB97M-V": 8.31, "PBE0-D3(BJ)": 8.33, "r²SCAN-D4": 8.34, "B2GP-PLYP-D3(BJ)": 8.3, "CCSD(T)": 8.26}, "Hartree–Fock_orbitals_[binding_eV,kinetic_eV,electrons]": [[10.4, 46.9, 2, "moved to the ionisation energy"], [11.1, 19.3, 2], [11.2, 22.0, 2], [12.1, 14.7, 2], [44.1, 46.0, 3], [47.3, 45.0, 2], [48.3, 45.4, 1], [74.0, 31.1, 1], [76.6, 30.6, 1]], "BEB_cross_section_Å²": {"10 eV": 0.274, "12 eV": 0.804, "15 eV": 2.31, "20 eV": 4.23, "30 eV": 6.24, "50 eV": 7.27, "70 eV": 7.27, "100 eV": 6.8, "200 eV": 5.16, "500 eV": 2.94, "1000 eV": 1.76}, "its_peak": {"eV": 59, "Å²": 7.34}, "BEB_rate_coefficient_for_Maxwellian_electrons_m³_per_s": {"kT = 2 eV": {"value": 4.5e-16, "with_the_methods'_highest_and_lowest_ionisation_energies": [4.5e-16, 4.6e-16]}, "kT = 3 eV": {"value": 3e-15, "with_the_methods'_highest_and_lowest_ionisation_energies": [3e-15, 3e-15]}, "kT = 5 eV": {"value": 1.6e-14, "with_the_methods'_highest_and_lowest_ionisation_energies": [1.6e-14, 1.6e-14]}, "kT = 10 eV": {"value": 6.7e-14, "with_the_methods'_highest_and_lowest_ionisation_energies": [6.7e-14, 6.8e-14]}}, "on_G₀W₀'s_levels": {"G₀W₀_levels_[binding_eV,kinetic_eV,electrons,make-up]": [[8.4, 45.2, 2, "98% Nb 4d"], [10.4, 21.5, 2, "68% H 1s, 28% Nb 4d"], [10.7, 23.2, 2, "62% H 1s, 34% Nb 4d"], [11.5, 15.5, 2, "59% H 1s, 26% Nb 5s"], [40.4, 45.6, 3, "99% Nb 4p", "DFT's"], [42.0, 45.3, 3, "99% Nb 4p", "DFT's"], [66.5, 31.1, 2, "98% Nb 4s", "DFT's"]], "BEB_cross_section_Å²": {"10 eV": 0.27, "12 eV": 1.08, "15 eV": 2.7, "20 eV": 4.7, "30 eV": 6.72, "50 eV": 7.78, "70 eV": 7.76, "100 eV": 7.25, "200 eV": 5.48, "500 eV": 3.12, "1000 eV": 1.86}, "its_peak": {"eV": 58, "Å²": 7.84}, "BEB_rate_coefficient_for_Maxwellian_electrons_m³_per_s": {"kT = 2 eV": 5.3e-16, "kT = 3 eV": 3.5e-15, "kT = 5 eV": 1.8e-14, "kT = 10 eV": 7.4e-14}, "agreement": "Its first level, at 8.35 eV, is 1% above ωB97M-V's vertical ionisation energy without its spin–orbit shift. Its peak is 7% above that on Hartree–Fock's levels, and its rate at kT = 3 eV is 16% above theirs."}, "in_ωB97M-V": {"dipole_moment_D": 0.12, "mean_polarisability_Å³": "It has no value, since the dipole didn't change linearly with the field."}, "atoms_in_ωB97X-D3(BJ)_Å": "Nb 0.000 0.000 0.000; H 0.409 -1.741 0.077; H -1.615 0.513 -0.577; H 1.226 1.229 0.438", "notes_on_the_results": {"doubts": ["NbH3 keeps 1 imaginary mode, of up to 93i cm⁻¹, which pushing the atoms that way didn't remove."]}, "run_times": ["ωB97X-D3(BJ) relaxations of a neutral species, with its vibrations, and its single points in four functionals and with spin–orbit coupling, and its ions at that structure, its Hartree–Fock orbitals and its dipole in small fields, in PySCF (4 atoms): 216 s on 4 vCPUs (AMD EPYC).", "ωB97X-D3(BJ) single points of a neutral and its cation, with the neutral's Hartree–Fock orbitals and G0W0 levels, in PySCF (4 atoms): 18 s on 4 vCPUs (AMD EPYC)."]}